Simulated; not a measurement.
{"material": "ReB₂ on 4H-SiC(0001)", "family": "contacts to silicon carbide", "design": {"semiconductor": "4H-SiC", "face": "(0001)", "contact": "ReB2"}, "name": "ReB₂ on 4H-SiC(0001)", "semiconductor": "4H-SiC", "semiconductor_face": "(0001)", "contact": "ReB2", "contact_structure": "relaxed from COD 2310090", "contact_space_group": "P6_3/mmc", "spin": "none, so any magnetic order is left out", "terminating_element": null, "segregated_element": null, "method": "Periodic cells of alternating semiconductor and contact, each with two interfaces and its own orientation of the contact, which takes the strain. The learned potential PET-MAD chose each cell's endings and arrangement. Our DFT code then relaxed all but the semiconductor's middle in r²SCAN (PAW, 480 eV). A barrier joins r²SCAN's Fermi level to the bulk's HSE06 band edges through the electrostatic potential in that middle, with spin–orbit coupling in the valence edge. It is the named face's, and the interface energy is the mean of that face's and the opposite one's. The interface energy is against the bulk semiconductor and the strained contact, whose strain energy is the learned potential's, at the chemical potentials given, which are in the middle of any range that is left free, and against the pure element for any added atoms. That with no reservoir has each cell at the potentials that favour it least, of those that the two crystals allow. A relaxation has settled once its forces are under 0.12 eV/Å and the next step promises under 0.03 eV, or once they are under 0.35 eV/Å and two steps have gained under 0.03 eV.", "check_against_measurements": {"summary": "This method failed its comparison with measurements on such contacts. Against 8 published barriers of cleanly laid or reacted contacts on bare 6H-SiC, it was 0.39 eV off (root mean square), and 0.18 eV too high on average. Seven more, on oxygen-covered 3C-SiC, were 0.71 eV too low. Over all 15, the difference between two contacts was 0.51 eV off, which is worse than the 0.41 eV of predicting none, and had the right sign in only 12 of 23 pairs that differ by 0.2 eV or more. Most compounds, and interface energies, are unchecked. The calculated gaps are 0.11 to 0.14 eV under the measured ones in Hara's thesis (Kyoto University). So these values are this method's, and aren't known to be a real contact's.", "properties": {}}, "notes": ["with one cell, the barrier is that of the arrangement found, and another search could give a different one", "on this polar face the barrier is rough, as the potential's slope in the semiconductor's middle is followed in a straight line to the face", "every interface is clean and at 0 K; the search lets the outer 3 to 4 Å of each crystal mix, which for a reactive metal can take up most or all of the contact, as that may be only 11 Å thick", "the search is short and can miss the lowest arrangement, and the barriers have no image lowering or band bending", "the k-mesh is shifted to leave out the zone's centre, so states at a band's very edge aren't sampled; a negative barrier means that the Fermi level lies in the band, and its size is rough", "VASP supplied the band edges' small steps from the k-mesh to the true extrema, and the spin–orbit shift", "the search could add or remove outer atoms, so the element that meets the contact needn't be the one that usually ends this face"], "electron_barrier_eV": 0.44, "hole_barrier_eV": 2.7, "hse06_band_gap_eV": 3.14, "interface_energy_J_per_m2": 2.18, "interface_energy_with_no_reservoir_J_per_m2": 3.19, "values_are": "means over the cells", "cells_without_a_result": 0, "barrier_standard_error_eV": 0.27, "barrier_standard_error_is": "from the 0.27 eV by which such a contact's cells usually scatter", "chemical_potentials_against_the_elements_eV": {"Si": -0.36, "C": -0.36, "Re": -0.69, "B": -0.34}, "cells": [{"contact_face": "(0001)", "contact_strains_percent": [5.9, 5.9], "area_angstrom2": 24.6, "formula": "C27B18Re12Si30", "electron_barrier_eV": 0.44, "hole_barrier_eV": 2.7, "interface_energy_J_per_m2": 2.18, "rough_electron_barrier_at_the_opposite_face_eV": 0.88, "k_mesh": [6, 6, 1], "largest_force_eV_per_angstrom": 0.074, "relaxation_settled": true, "thickest_mixed_layer_angstrom": 0.0, "contact_atoms": 30, "contact_atoms_over_3.6_angstrom_from_the_semiconductors": 21, "structure_from_the_learned_potential": {"lattice_angstrom": [[0.0, 5.327, 0.0], [-4.614, -2.664, 0.0], [-0.001, -1.775, 37.226]], "species": ["B", "B", "B", "B", "B", "B", "Re", "Re", "Re", "Si", "Si", "Si", "C", "C", "C", "Si", "Si", "Si", "C", "C", "C", "Si", "Si", "Si", "C", "C", "C", "Si", "Si", "Si", "C", "C", "C", "Si", "Si", "Si", "C", "C", "C", "Si", "Si", "Si", "C", "C", "C", "Si", "Si", "Si", "C", "C", "C", "Si", "Si", "Si", "C", "C", "C", "Si", "Si", "Si", "C", "C", "C", "Si", "Si", "Si", "Re", "Re", "Re", "B", "B", "B", "B", "B", "B", "Re", "Re", "Re", "B", "B", "B", "B", "B", "B", "Re", "Re", "Re"], "cartesian_positions_angstrom": [[-1.543, 0.881, -16.161], [-0.005, 3.545, -16.161], [-3.08, 3.545, -16.161], [-3.079, 1.769, -15.416], [-1.541, 4.433, -15.416], [-4.616, -0.895, -15.416], [-1.542, 0.883, -13.935], [-3.08, 3.547, -13.935], [-4.618, 0.883, -13.935], [-3.077, -0.004, -12.253], [-1.539, 2.66, -12.253], [-4.615, 2.66, -12.253], [-1.539, 2.661, -10.391], [-4.615, 2.661, -10.391], [-3.077, -0.003, -10.391], [-3.077, 1.773, -9.756], [-4.615, -0.89, -9.756], [-1.539, 4.437, -9.756], [-3.077, 1.774, -7.882], [-4.614, -0.89, -7.882], [-1.539, 4.438, -7.882], [-3.076, 3.55, -7.237], [-4.614, 0.886, -7.237], [-1.538, 0.886, -7.237], [-1.538, 0.888, -5.353], [-3.076, -1.777, -5.353], [-4.614, 0.888, -5.353], [-4.614, -0.888, -4.719], [-1.539, 4.439, -4.719], [-3.076, 1.774, -4.719], [-4.614, -0.888, -2.836], [-1.538, 4.44, -2.836], [-3.076, 1.776, -2.836], [-3.076, 0.0, -2.205], [0.0, 0.0, -2.205], [-1.538, 2.664, -2.205], [-3.076, 0.0, -0.312], [0.0, 0.0, -0.312], [-1.538, 2.664, -0.312], [-4.614, -0.888, 0.312], [-1.538, 4.44, 0.312], [-3.076, 1.776, 0.312], [-4.614, -0.888, 2.199], [-1.538, 4.44, 2.199], [-3.076, 1.776, 2.199], [-1.538, 0.888, 2.83], [-3.076, -1.776, 2.83], [-4.614, 0.888, 2.83], [-1.537, 0.888, 4.736], [-3.074, -1.775, 4.735], [-4.612, 0.889, 4.735], [-4.613, -0.888, 5.343], [-1.536, 4.44, 5.343], [-3.075, 1.776, 5.344], [-1.537, 4.442, 7.252], [-3.075, 1.778, 7.252], [-4.613, -0.885, 7.251], [-3.075, 0.002, 7.862], [-4.612, 2.667, 7.862], [-1.537, 2.667, 7.862], [-3.079, 0.003, 9.768], [-4.617, 2.667, 9.768], [-1.541, 2.667, 9.768], [-3.078, 1.779, 10.38], [-4.616, -0.885, 10.38], [-1.54, 4.442, 10.38], [-3.078, 0.001, 12.223], [-4.615, 2.664, 12.223], [-1.54, 2.664, 12.223], [-3.078, 1.775, 13.655], [-1.54, 4.439, 13.655], [-0.002, 1.775, 13.655], [-0.004, 5.325, 14.418], [-1.542, 2.661, 14.418], [-3.08, -0.002, 14.418], [-3.078, 1.773, 15.887], [-0.002, 1.773, 15.887], [-1.54, 4.436, 15.887], [-1.541, 2.66, 17.367], [-3.079, -0.004, 17.367], [-0.004, 5.324, 17.367], [-3.081, 1.772, 18.108], [-0.005, 1.772, 18.108], [-1.543, 4.435, 18.108], [-1.542, 2.66, 19.59], [-3.08, -0.004, 19.59], [-0.004, 5.323, 19.59]]}, "structure_relaxed_in_r2scan": {"lattice_angstrom": [[0.0, 5.327, 0.0], [-4.614, -2.664, 0.0], [-0.006, -1.774, 37.153]], "species": ["B", "B", "B", "B", "B", "B", "Re", "Re", "Re", "Si", "Si", "Si", "C", "C", "C", "Si", "Si", "Si", "C", "C", "C", "Si", "Si", "Si", "C", "C", "C", "Si", "Si", "Si", "C", "C", "C", "Si", "Si", "Si", "C", "C", "C", "Si", "Si", "Si", "C", "C", "C", "Si", "Si", "Si", "C", "C", "C", "Si", "Si", "Si", "C", "C", "C", "Si", "Si", "Si", "C", "C", "C", "Si", "Si", "Si", "Re", "Re", "Re", "B", "B", "B", "B", "B", "B", "Re", "Re", "Re", "B", "B", "B", "B", "B", "B", "Re", "Re", "Re"], "cartesian_positions_angstrom": [[-1.536, 0.886, -16.167], [0.002, 3.55, -16.167], [-3.074, 3.55, -16.167], [-3.071, 1.772, -15.418], [-1.534, 4.436, -15.418], [-4.609, -0.891, -15.418], [-1.537, 0.887, -13.929], [-3.075, 3.55, -13.929], [-4.613, 0.887, -13.929], [-3.077, -0.0, -12.267], [-1.539, 2.664, -12.267], [-4.615, 2.664, -12.267], [-1.538, 2.663, -10.382], [-4.614, 2.663, -10.382], [-3.076, -0.0, -10.382], [-3.076, 1.775, -9.767], [-4.614, -0.888, -9.767], [-1.538, 4.439, -9.767], [-3.076, 1.776, -7.874], [-4.614, -0.888, -7.874], [-1.538, 4.439, -7.874], [-3.076, 3.551, -7.246], [-4.614, 0.888, -7.246], [-1.538, 0.888, -7.246], [-1.538, 0.888, -5.348], [-3.076, -1.776, -5.348], [-4.614, 0.888, -5.348], [-4.614, -0.888, -4.728], [-1.538, 4.439, -4.728], [-3.076, 1.776, -4.728], [-4.614, -0.888, -2.836], [-1.538, 4.44, -2.836], [-3.076, 1.776, -2.836], [-3.076, 0.0, -2.205], [0.0, 0.0, -2.205], [-1.538, 2.664, -2.205], [-3.076, 0.0, -0.312], [0.0, 0.0, -0.312], [-1.538, 2.664, -0.312], [-4.614, -0.888, 0.312], [-1.538, 4.44, 0.312], [-3.076, 1.776, 0.312], [-4.614, -0.888, 2.199], [-1.538, 4.44, 2.199], [-3.076, 1.776, 2.199], [-1.538, 0.888, 2.83], [-3.076, -1.776, 2.83], [-4.614, 0.888, 2.83], [-1.538, 0.888, 4.726], [-3.076, -1.776, 4.726], [-4.614, 0.888, 4.726], [-4.614, -0.888, 5.35], [-1.538, 4.439, 5.35], [-3.076, 1.776, 5.35], [-1.539, 4.439, 7.24], [-3.077, 1.775, 7.24], [-4.614, -0.888, 7.24], [-3.076, -0.0, 7.87], [-4.614, 2.663, 7.87], [-1.538, 2.663, 7.87], [-3.076, -0.001, 9.74], [-4.614, 2.663, 9.74], [-1.538, 2.663, 9.74], [-3.076, 1.775, 10.39], [-4.614, -0.889, 10.39], [-1.538, 4.439, 10.39], [-3.075, -0.002, 12.211], [-4.613, 2.662, 12.211], [-1.537, 2.662, 12.211], [-3.077, 1.775, 13.667], [-1.539, 4.439, 13.667], [-0.001, 1.775, 13.667], [0.0, 5.326, 14.424], [-1.538, 2.662, 14.424], [-3.076, -0.002, 14.424], [-3.077, 1.775, 15.848], [-0.001, 1.775, 15.848], [-1.539, 4.438, 15.848], [-1.539, 2.663, 17.352], [-3.077, -0.001, 17.352], [-0.002, 5.326, 17.352], [-3.078, 1.775, 18.062], [-0.002, 1.775, 18.062], [-1.54, 4.439, 18.062], [-1.541, 2.663, 19.554], [-3.078, -0.0, 19.554], [-0.003, 5.327, 19.554]]}}], "notes_on_the_results": {"notes": ["the search could add or remove atoms at the chemical potentials given, as if from a reservoir, and the interface energy includes what that gained; had the two crystals been their only source, with pure elements left over, the same cells would give 3.19 J/m², or less if those elements reacted in turn"]}, "run_times": ["structure search with the learned potential PET-MAD, 3 runs (87 to 223 atoms): 717 to 1,834 s each on 16 vCPUs (AMD EPYC).", "r²SCAN relaxation in our DFT code (87 atoms): 154 s on 16 vCPUs (Intel Xeon).", "r²SCAN single point in our DFT code (87 atoms): 177 s on 16 vCPUs (AMD EPYC)."]}